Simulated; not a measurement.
{"formula": "Ba2TiO4", "space_group": "P2_1/c", "property": "point defect", "of": {"defect": "C on O's site", "site": ["O", "4e", 0.1424, 0.6755, 0.6375]}, "method": {"name": "HSE06 supercell at one k-point, with the atoms relaxed from where r²SCAN left them after a search in PBEsol, and corrected for its size, with r²SCAN's changes of energy in a larger supercell of 112 atoms", "program": "VASP 6.6.1, with our DFT code for the band gap and the permittivities, and pydefect 0.10.1 for the correction", "known_error": "Only two deep acceptors' levels were checked, which were 0.06 and 0.13 eV deeper than measured; those tests had no larger supercell and no relaxation in the hybrid."}, "notes": ["In such a compound of Ti, HSE06's gap may be too wide as well as too narrow, and the levels' depths err with it.", "The remaining notes are on the crystal's structure and ground state.", "In a wide-gap oxide of Ti, V, Nb, Ta, Mo or W, the gap in r²SCAN is typically 0 to 15% below the measured edge of absorption, by our tests."], "caution": "Some of these results are doubtful; see the notes after them.", "structure": {"cell": {"a": 6.148, "b": 7.682, "c": 11.873, "beta": 117.45}, "sites": [["Ba", "4e", 0.0251, -0.0011, 0.3007], ["Ba", "4e", 0.3069, 0.1594, 0.0743], ["Ti", "4e", 0.3434, 0.72, 0.0828], ["O", "4e", 0.1424, 0.6755, 0.6375], ["O", "4e", 0.2591, 0.6813, 0.4281], ["O", "4e", 0.2791, 0.0091, 0.5655], ["O", "4e", 0.3336, 0.2397, 0.8116]], "relaxed_in": "r²SCAN", "starting_structure": "a measured one from the Crystallography Open Database"}, "values": {"host_band_gap_eV": 5.76, "stable_charges": [4, 1, -1, -2], "further_charges_may_be_stable": true, "transition_levels": [{"charges": "+4/+1", "above_valence_band_eV": 2.87, "below_conduction_band_eV": 2.89}, {"charges": "+1/-1", "above_valence_band_eV": 3.36, "below_conduction_band_eV": 2.41}, {"charges": "-1/-2", "above_valence_band_eV": 3.99, "below_conduction_band_eV": 1.77}]}, "ground_state": {"method": "r²SCAN", "program": "our DFT code", "energy_above_hull_meV_per_atom": 0, "magnetic_order": "none"}, "notes_on_the_results": {"notes": ["Charges from +4 to −2 were calculated, in a supercell of 56 atoms whose images lie 9.8 Å apart. There, at one mean-value k-point, away from Γ, VASP relaxed 141 defect structures with PBEsol, and then, with r²SCAN, the best at each charge that the defect held. A relaxation stops, often at its first step in the second functional, once it is predicted to gain under 4 meV more in the first or 8 meV in the second, and that gain is counted. One that runs out of steps may have up to 50 meV left. The size correction (after Kumagai and Oba) uses a static permittivity of 13.0 to 16.5 by axis. Each of three sites of O had its own search through the charges. The numbers here are for the site O1, on which the defect costs least in r²SCAN, to within 0.05 eV, at a charge of +1. Of the four sites that O has, only three were calculated.", "VASP then relaxed the perfect cell and seven of the defect's structures in HSE06, on the same lattice. The perfect cell's atoms moved by up to 0.03 Å, which gained 0.06 eV, and the defect's structures were given the same moves beforehand. The valence-band top is the perfect cell's highest level, moved by r²SCAN's step from its k-point to the true top. The gap of 5.76 eV is HSE06's by our DFT code on r²SCAN's structure, plus the 0.03 eV by which relaxing widened it at the cell's k-point.", "With r²SCAN, VASP also relaxed the states that are stable or nearly so in a larger supercell, of 112 atoms whose images lie 13.1 Å apart, and corrected them likewise. That changed their energies by −0.10 eV at +4, −0.08 eV at +3, +0.07 eV at +2, +0.12 eV at +1, −0.01 eV at 0, −0.02 eV at −1 and −0.06 eV at −2. HSE06 wasn't run in that cell, and its energies at those charges are given the same changes. A still larger cell might move a level by up to as much again, either way.", "As the Fermi level rises through the gap, the defect's charge goes from +4 to +1, then −1, then −2. (+4/+1) lies 2.87 eV above the valence-band top and 2.89 eV below the conduction-band bottom. It takes more than one electron at once (negative U), and there the charge +3 lies 0.13 eV higher and +2 lies 0.02 eV higher. (+1/−1) lies 3.36 eV above the valence-band top and 2.41 eV below the conduction-band bottom. It takes more than one electron at once, but there the charge 0 lies 0.02 eV higher, so near that a negative U isn't shown. (−1/−2) lies 3.99 eV above the valence-band top and 1.77 eV below the conduction-band bottom.", "Counting from the valence-band top, the study from r²SCAN's energies, in HSE06's gap of 5.73 eV on r²SCAN's structure, has (+4/+1) at 2.74 eV; (+1/0) at 3.19 eV; (0/−1) at 3.31 eV; (−1/−2) at 4.03 eV.", "At a charge of −2, it has 1 Ti at 1.87 Å and 1 Ba at 2.74 Å, where O had 1 Ti at 1.82 Å and 1 Ba at 2.72 Å. At a charge of −1, with one unpaired electron and 68% of the atoms' spin on one C, it has 1 Ti at 1.95 Å and 2 Ba at 2.80 to 2.86 Å, where O had 1 Ti at 1.82 Å and 2 Ba at 2.72 to 2.94 Å. At a charge of +1, with one unpaired electron and 75% of the atoms' spin on one C and one O, it has 1 O at 1.38 Å, where O had 1 Ti at 1.82 Å and 1 Ba at 2.72 Å (of which 1 Ba is now 4.66 Å away and 1 Ti is now 2.09 Å away), and lies 2.1 Å off the site, and one O atom has moved 1.1 Å towards the defect's site. At a charge of +4, it has 2 O at 1.32 Å, where O had 1 Ti at 1.82 Å and 1 Ba at 2.72 Å (of which 1 Ba is now 3.50 Å away and 1 Ti is now 2.85 Å away), and lies 2.2 Å off the site, and one O atom has moved 1.3 Å towards the defect's site.", "The defect's own relaxation in HSE06 gained 0.06 eV at +4, 0.04 eV at +3, 0.03 eV at +2, 0.04 eV at +1, 0.02 eV at 0, 0.02 eV at −1 and 0.03 eV at −2.", "The following capture's numbers are only for information, and aren't settled, since one of its two states isn't counted as stable. At a charge of +2 the defect can capture an electron from the conduction-band bottom, which frees 2.91 eV. The atoms then move, by 3.0 amu^½ Å in mass-weighted distance, and give 1.05 eV to phonons, so the emission peaks at 1.85 eV. Of that relaxation, 0.41 eV is the correction for the cell's size, mostly for the ions' polarisation beyond it. The motion and its forces are only those within the cell. By the forces that set off that motion, the phonons' mean energy is 103 meV, and so the Huang–Rhys factor is 10. That makes the band 0.77 eV wide at half its height in the cold, and 0.79 eV at 300 K. The two states' parabolas cross 0.82 eV up, which is the classical barrier to capture without light. Any error in HSE06's gap passes into these energies. This capture is at the level (+2/+1), 2.86 eV above the valence-band top and 2.91 eV below the conduction-band bottom. That isn't among the levels above, since the state at a charge of +2 misses being stable by 0.02 eV where it comes nearest. In that state, it has 1 O at 1.28 Å, where O had 1 Ti at 1.82 Å and 1 Ba at 2.72 Å (of which 1 Ba is now 4.68 Å away and 1 Ti is now 2.12 Å away), and lies 2.1 Å off the site, and one O atom has moved 1.1 Å towards the defect's site.", "At a charge of +4, +2 and 0 at least one starting structure didn't settle, or rearranged the whole cell, and is left out.", "The levels on the other sites are only for information, and are from r²SCAN's energies in the first supercell, counted from HSE06's valence-band top. On O4 it costs 0.01 eV more in mid-gap, and has (+4/+2) at 1.99 eV; (+2/+1) at 2.48 eV; (+1/−1) at 3.29 eV; (−1/−2) at 4.12 eV, though that isn't settled. On O3 it costs 0.04 eV less in mid-gap, and has (+4/+3) at 2.25 eV; (+3/+1) at 2.66 eV; (+1/0) at 3.35 eV; (0/−1) at 3.37 eV; (−1/−2) at 4.16 eV. On O4 the levels aren't settled, since at a charge of +4 the whole cell rearranged. Started from the same rearrangement, the perfect supercell gains nothing that matters in PBEsol, so the rearrangement is the defect's own, and reaches too far for this cell. So a lower state on another site may have been missed.", "No charge more positive than +4 was calculated, though it may reach one, so a level may be missing. At a charge of +1 and +4 it has moved so far that it is really an interstitial beside a vacancy. Only the nearest neighbours are listed, so longer bonds may be left out. An element's sites are numbered in the order in which the structure lists them."]}, "run_times": {"this_property": ["Our DFT code, r²SCAN single point (28 atoms, 24 k-points): 14 s on 4 vCPUs (AMD EPYC).", "Our DFT code, HSE06 single point with band energies (28 atoms, 12 k-points, bands at 7 k-points): 4.8 min on 16 vCPUs (AMD EPYC).", "Our DFT code, r²SCAN single point with band energies (28 atoms, 40 k-points, bands at 4 k-points): 10 s on 16 vCPUs (AMD EPYC).", "Our DFT code, r²SCAN DFPT Γ-point phonons, permittivity and Born charges with their ground state (28 atoms, 24 k-points, further k-points of its own for the field's response): 1.8 min on 16 vCPUs (AMD EPYC).", "pydefect, finite-size charge corrections, 142 runs: 2 to 3 s each on 4 vCPUs, summing to 5.1 min.", "Its runs, timed or not, include those on the perfect crystal, and the semilocal search for the defect's structures."]}}